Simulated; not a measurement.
{"formula": "Sc6TeSe3S2", "space_group": "C2/m", "property": "electric field gradients and quadrupole couplings", "method": {"name": "r²SCAN", "program": "dft", "known_error": "In our tests on 74 crystals, 83 quadrupole couplings of various elements lay typically 10% from the measured ones, and within 25% four times in five, though small ones can be far off."}, "notes": ["The gradients are for atoms at rest. Vzz is the tensor's principal value of largest size. A coupling is the size of eQVzz/h, for the isotope's tabulated quadrupole moment Q (Stone, IAEA, INDC(NDS)-0833, 2021). A site's number counts its element's sites in the structure's order.", "Spin–orbit coupling is left out, which can move the gradients at and beside Te. In our tests it moved some heavy elements' by next to nothing, and Bi's in Bi₂Se₃ by over half."], "caution": "Some of these results are doubtful; see the notes after them.", "structure": {"cell": {"a": 16.85, "b": 3.854, "c": 7.746, "beta": 103.75}, "sites": [["Sc", "4i", 0.1729, 0, 0.5685], ["Sc", "4i", 0.1766, 0, 0.1223], ["Sc", "4i", 0.4859, 0, 0.7201], ["Te", "2a", 0, 0, 0], ["Se", "2c", 0, 0, 0.5], ["Se", "4i", 0.3382, 0, 0.1639], ["S", "4i", 0.3298, 0, 0.659]], "relaxed_in": "r²SCAN", "starting_structure": "a calculated one from the Alexandria database"}, "values": {"sites": {"Sc1": {"Vzz_1e21_V_per_m2": -0.35, "asymmetry": 0.57, "Vzz_axis": "along a (towards a neighbouring Se)", "isotope": "45Sc", "quadrupole_coupling_size_MHz": 1.87, "highest_NQR_line_MHz": 0.387}, "Sc2": {"Vzz_1e21_V_per_m2": -0.67, "asymmetry": 0.22, "Vzz_axis": "towards a neighbouring Se", "isotope": "45Sc", "quadrupole_coupling_size_MHz": 3.54, "highest_NQR_line_MHz": 0.756}, "Sc3": {"Vzz_1e21_V_per_m2": 1.22, "asymmetry": 0.13, "Vzz_axis": "at 14° to its shortest bond (to S)", "isotope": "45Sc", "quadrupole_coupling_size_MHz": 6.49, "highest_NQR_line_MHz": 1.39}, "Te": {"Vzz_1e21_V_per_m2": 5.76, "asymmetry": 0.32}, "Se1": {"Vzz_1e21_V_per_m2": 5.18, "asymmetry": 0.43}, "Se2": {"Vzz_1e21_V_per_m2": 3.11, "asymmetry": 0.44}, "S": {"Vzz_1e21_V_per_m2": -0.73, "asymmetry": 0.72, "isotope": "33S", "quadrupole_coupling_size_MHz": 1.22, "highest_NQR_line_MHz": 0.659}}}, "ground_state": {"method": "r²SCAN", "program": "dft", "energy_above_hull_meV_per_atom": 88, "magnetic_order": "none"}, "notes_on_the_results": {"notes": ["At Te, Se1, Se2 and S, a coarser mesh of k-points may change the gradient by up to a quarter, or by 0.04 × 10²¹ V/m² where it is small."]}, "run_times": {"this_property": ["r²SCAN single point with electric field gradients, 2 runs (12 atoms): 22 s (392 k-points) and 35 s (972 k-points) on 16 vCPUs (Intel Xeon)."]}}